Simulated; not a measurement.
{"formula": "Hg2MoO4", "space_group": "C2/c", "property": "electric field gradients and quadrupole couplings", "method": {"name": "r²SCAN+rVV10", "program": "dft", "known_error": "These runs use's own PAW data, which differ from the ground state's."}, "notes": ["The gradients are for atoms at rest. Vzz is the tensor's principal value of largest size. A coupling is the size of eQVzz/h, for the isotope's tabulated quadrupole moment Q (Stone, IAEA, INDC(NDS)-0833, 2021). A site's number counts its element's sites in the structure's order.", "Spin–orbit coupling is left out, which can move the gradients at and beside Hg. In our tests it moved some heavy elements' by next to nothing, and Bi's in Bi₂Se₃ by over half.", "We haven't compared a gradient at Hg with measurement, so the known error doesn't cover it.", "The remaining notes are on the crystal's structure and ground state.", "The gap in r²SCAN+rVV10 is typically 20 to 30% too narrow, by our tests."], "values": {"sites": {"Hg": {"Vzz_1e21_V_per_m2": -45.4, "asymmetry": 0.2, "Vzz_axis": "towards a neighbouring O", "isotope": "201Hg", "quadrupole_coupling_size_MHz": 425, "highest_NQR_line_MHz": 214}, "Mo": {"Vzz_1e21_V_per_m2": -8.69, "asymmetry": 0.72, "isotope": "95Mo", "quadrupole_coupling_size_MHz": 4.63, "highest_NQR_line_MHz": 1.28}, "O1": {"Vzz_1e21_V_per_m2": 6.68, "asymmetry": 0.63, "isotope": "17O", "quadrupole_coupling_size_MHz": 4.14, "highest_NQR_line_MHz": 1.16}, "O2": {"Vzz_1e21_V_per_m2": 1.32, "asymmetry": 0.58, "isotope": "17O", "quadrupole_coupling_size_MHz": 0.819, "highest_NQR_line_MHz": 0.232}}}, "structure": {"cell": {"a": 8.694, "b": 11.555, "c": 4.885, "beta": 114.48}, "sites": [["Hg", "8f", 0.1403, 0.1075, 0.4822], ["Mo", "4e", 0, 0.6016, 0.25], ["O", "8f", 0.1345, 0.451, 0.1444], ["O", "8f", 0.1433, 0.305, 0.6983]], "relaxed_in": "r²SCAN+rVV10", "starting_structure": "a calculated one from the Materials Project"}, "ground_state": {"method": "r²SCAN+rVV10", "program": "dft", "energy_above_hull_meV_per_atom": 0, "magnetic_order": "none"}, "run_times": {"this_property": ["r²SCAN+rVV10 single point with electric field gradients (14 atoms, 200 k-points): 27 s on 4 vCPUs (Intel Xeon)."]}}